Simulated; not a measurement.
{"formula": "Y2RuPtC", "space_group": "P4/mmm", "property": "Mössbauer parameters", "of": {"nucleus": "99Ru"}, "method": {"name": "r²SCAN", "program": "dft", "known_error": "In our tests its isomer shifts missed 11 measured ones by 0.06 mm/s on average, of a range of 1.9."}, "notes": ["The parameters are for atoms at rest. Velocities are for the γ ray of 89.4 keV. The coupling is eQVzz, for the excited level's tabulated quadrupole moment Q of +231 mb (Stone, IAEA, INDC(NDS)-0833, 2021).", "The hyperfine field rests on the calculated magnetic order, leaves out its orbital and dipolar parts, which can be as large, and isn't given as a value. In our tests on two oxides, with parallel spins, it was 0.9 and 2.9 times the measured one.", "The isomer shift is against Ru metal, from the density at the nucleus by a straight line that is fitted to the measured shifts of 11 sites. Four of those are complex ions, which we calculated in salts of our own choice. We haven't compared this nucleus's calculated couplings with measured ones.", "Spin–orbit coupling is left out, which can move the gradients at and beside Pt. In our tests it moved some heavy elements' by next to nothing, and Bi's in Bi₂Se₃ by over half.", "The gradients are those of the magnetic state, whose order, uneven filling of the orbitals or slight distortion can give a site a gradient or an asymmetry that the structure's symmetry forbids."], "caution": "The crystal's structure or ground state is in some doubt; see the notes after the results.", "values": {"sites": {"Ru": {"isomer_shift_mm_per_s": -0.03, "quadrupole_coupling_mm_per_s": -2.32, "Vzz_1e21_V_per_m2": -30.0, "asymmetry": 0, "Vzz_axis": "along c (towards a neighbouring C)", "contact_hyperfine_field_T": null}}}, "structure": {"cell": {"a": 4.92, "c": 3.823}, "sites": [["Y", "2e", 0, 0.5, 0.5], ["Ru", "1a", 0, 0, 0], ["Pt", "1c", 0.5, 0.5, 0], ["C", "1b", 0, 0, 0.5]], "relaxed_in": "r²SCAN", "starting_structure": "a calculated one from the Alexandria database"}, "ground_state": {"method": "r²SCAN", "program": "dft", "energy_above_hull_meV_per_atom": 95, "magnetic_order": "antiferromagnetic", "kind_of_order_is_decided_in_this_method": false}, "notes_on_the_results": {"notes": ["At Ru the calculation gives a contact hyperfine field of size 9.3 T.", "By Löwdin's projections, Ru's d orbitals hold 7.17 electrons, and dxy + dx²−y² − (dxz + dyz)/2 − dz² is +0.61, with z along the axis of Vzz. These counts move charge from anions to cations, so they compare only between sites with like neighbours, and to about 0.03 electron. A positive imbalance makes Vzz more positive, but uneven p orbitals, which aren't counted, often outweigh it.", "The remaining notes are on the crystal's structure and ground state.", "The magnetic order is undecided, since the lowest states are too close to rank with confidence. Only some starts reach its moments, and DFT often gives such a metal moments that the real one lacks, so this one's may not be real."]}, "run_times": {"this_property": ["r²SCAN single point with electric field gradients, 2 runs (10 atoms, spin-polarised): 41 s (1,000 k-points) and 55 s (2,156 k-points) on 16 vCPUs (Intel Xeon).", "r²SCAN single point (10 atoms, 450 k-points, spin-polarised): 83 s on 4 vCPUs (Intel Xeon).", "Together these used 31 vCPU-minutes."]}}